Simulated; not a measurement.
{"formula": "Yb3SnO", "space_group": "Pm-3m", "property": "phonon-limited electrical resistivity", "method": {"name": "An attempt at harmonic phonons and their coupling to the electrons by linear response in PBEsol, with spin–orbit coupling, and then at the Boltzmann equation, whose result our own script scales to the converged plasma energy", "program": "dft", "known_error": "In our tests on 16 heavy metals it gave 0.6 to 1.3 times the measured resistivities, and typically 0.85 times, but no crystal in those tests has f electrons among its bands. Those runs had passed the checks that this one failed."}, "notes": ["The second relaxation has no spin–orbit coupling.", "It's in PBEsol since we don't run r²SCAN's linear response with spin–orbit coupling.", "The remaining notes are on the crystal's structure and ground state.", "r²SCAN binds trivalent Yb too weakly, by about 0.6 eV for each Yb atom beyond its usual error, and divalent YbCl₂ by 0.4, in our tests against measurement."], "caution": "The crystal's structure or ground state is in some doubt; see the notes after the results.", "values": {"resistivity_300K_microohm_cm": null}, "structure": {"cell": {"a": 4.758}, "sites": [["Yb", "3c", 0, 0.5, 0.5], ["Sn", "1a", 0, 0, 0], ["O", "1b", 0.5, 0.5, 0.5]], "relaxed_in": "r²SCAN", "starting_structure": "a measured one from the Crystallography Open Database"}, "ground_state": {"method": "r²SCAN", "program": "dft", "energy_above_hull_meV_per_atom": 0, "magnetic_order": "none"}, "notes_on_the_results": {"notes": ["No value is given. It is a semimetal or a poor metal, with a plasma energy of 0.7 eV in PBEsol, whose few carriers depend too much on the functional and the mesh.", "The run for the linear response has 3.7 times as many states at the Fermi level as the ground state's, so its coupling could be that of another state. Relaxed again, its volume is 3.3% smaller. Its Fermi surface has features that are too fine for the mesh. The run's numbers follow all the same. They may be far off.", "The DFT code relaxed the crystal again in PBEsol, where its volume is 3.3% smaller. Linear response gave its harmonic phonons and their coupling to the electrons, with spin–orbit coupling, on a mesh that stands for a supercell 14 Å wide. The electrons' smearing of 0.4 eV, with which the phonons were calculated, can hide a weak charge-density wave. For the sums over the Fermi surface, the phonons and their coupling were interpolated onto a much denser mesh.", "By the Boltzmann equation, phonons give a perfect crystal 14.5 μΩ cm at 300 K.", "Carriers, in PBEsol: a plasma energy of 0.66 eV, 1.43 states per eV per atom at the Fermi level, and a root mean square speed of 0.05 × 10⁶ m/s.", "Scattering: λ = 0.05, and λ_tr = 0.10 with each collision counted by how much it turns the current. Half of λ_tr comes from phonons under 14.3 meV. The lifetime, by Drude's formula, is 769 fs.", "In μΩ cm, the resistivity is 1207 λ_tr over the square of the plasma energy in eV, times 0.91 for how fully 300 K excites the phonons, and times 0.06 for the rest: the current favours the states that scatter least, and the bands change within kT of the Fermi level. With only the temperature and the phonons' excitation changed, as in Ziman's formula, it rises by 0.391% per K at 300 K, and falls to 2.04 μΩ cm at 77 K, where that formula errs high. Half of the resistivity at 77 K comes from phonons under 9.7 meV.", "The mean free path, weighted by the current, is 33.6 nm. A square wire 8 nm wide along an edge of the cubic cell would have 76.1 μΩ cm, if its walls scatter every electron diffusely. Wires in other directions may differ: in our two tests on cubic metals, they gave up to 7% more in NiAl, and about twice as much in ReO₃.", "By Drude's formula, the resistivity is scaled from the plasma energy on the Fermi surface's mesh to the converged one. The mean free path isn't scaled, and its change with the mesh isn't given. With an eighth of the points on the mesh for the Fermi surface, the resistivity comes out 33% higher, and the wire's differs by 6%. That is usually mostly the coarser mesh's own error, and no error bar. The density of states on the mesh for the Fermi surface is 105% above the converged one, so λ is probably about as much too high. The figure that is given for the states at the Fermi level is the converged one, and not the mesh's. The phonons' own mesh wasn't refined. The phonons were calculated directly at none of the wavevectors that would double the primitive cell, so an instability there could be missed.", "PBEsol treats the f electrons of Yb as ordinary band electrons, which is wrong where they are nearly localised. Their repulsion, which is left out, makes them heavier and scatters the carriers, so the real resistivity may be several times higher. Semilocal functionals put Yb's filled 4f levels too high, which makes metals of some of its compounds that are really insulators, and this may be one.", "The remaining notes are on the crystal's structure and ground state.", "r²SCAN puts ytterbium's filled 4f states too high, which often closes a gap. In that functional the crystal's electrons nearly fill whole bands, so the real one may well be a semiconductor.", "Spin–orbit coupling takes the ground state's density of states at the Fermi level from 0.39 to 8.24 per eV per atom. So large a change may come from a sharp peak, and is then unreliable."]}, "run_times": {"this_property": ["PBEsol single point, 2 runs (5 atoms): 6 s (5×5×5 k-mesh) and 8 s (864 k-points) on 4 vCPUs (Intel Xeon).", "PBEsol relaxation (5 atoms, 500 k-points, 4 steps): 10 s on 4 vCPUs (Intel Xeon).", "PBEsol+SOC DFPT electron–phonon coupling with its ground state, Boltzmann resistivity and Eliashberg equations (5 atoms, 6×6×6 k-mesh, 3×3×3 q-mesh, 18×18×18 fine k- and q-mesh): 27 min on 60 vCPUs (Intel Xeon).", "Together these used 27 vCPU-hours."]}}